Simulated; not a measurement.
{"formula": "Tl6SBr4", "space_group": "P4/mnc", "property": "refractive index and optical absorption", "method": {"name": "r²SCAN+rVV10 by independent particles, moved to HSE06's gap, without excitons, local fields, phonons or spin–orbit coupling", "program": "dft", "known_error": "In our tests on 54 crystals with direct gaps over 1.2 eV, it missed the refractive index measured below the gap by 3% on average, while Abbe numbers were about a quarter too high, and absorption near the edge was often only half the measured."}, "notes": ["If p, d or f levels of Tl form a band edge, spin–orbit coupling mixes them, which can brighten a weak or forbidden transition, though not one that parity forbids, and can shrink the spread between polarisations.", "The onsets share the error of HSE06's gap. In our tests on ten halides of Tl or Pb, HSE06 without spin–orbit coupling missed the measured gap by 0.3 eV on average, either way.", "In our tests on five halides of Tl or Pb, HSE06's gap with the coupling was 0.4 to 1.0 eV narrower than the measured one.", "The remaining notes are on the crystal's structure and ground state.", "Without spin–orbit coupling, the gap in r²SCAN+rVV10 of a halide of Tl or Pb is typically about 10% too narrow.", "With spin–orbit coupling a gap in r²SCAN+rVV10 is usually too narrow, so it needn't be nearer the real one than the gap without."], "caution": "Some of these results are doubtful; see the notes after them.", "structure": {"cell": {"a": 8.625, "c": 9.327}, "sites": [["Tl", "4e", 0, 0, 0.3053], ["Tl", "8h", 0.1152, 0.3219, 0], ["S", "2a", 0, 0, 0], ["Br", "8g", 0.1628, 0.6628, 0.25]], "relaxed_in": "r²SCAN+rVV10", "starting_structure": "a calculated one from the Materials Project"}, "values": {"refractive_index_at_long_wavelengths": 2.55, "electronic_permittivity": 6.5, "refractive_index_at_589_nm": 2.85, "refractive_index_at_589_nm_by_polarisation": {"across c": 2.74, "along c": 3.05}, "birefringence_at_long_wavelengths": 0.106, "birefringence_at_589_nm": 0.309, "abbe_number": null, "onset_of_direct_absorption_at_1_per_μm_eV": 2.22, "onset_above_band_gap_eV": 0.13, "onset_of_direct_absorption_at_10_per_μm_eV": 3.04, "direct_absorption_at_589_nm_per_μm": 0.0062, "efficiency_of_an_ideal_solar_cell_0.5_μm_thick_by_direct_absorption_percent": 16.3}, "ground_state": {"method": "r²SCAN+rVV10", "program": "dft", "energy_above_hull_meV_per_atom": 0, "magnetic_order": "none"}, "notes_on_the_results": {"notes": ["Every transition is moved up by 0.28 eV, which makes the least direct gap 2.08 eV, as in HSE06. That is also its band gap.", "The transition across r²SCAN+rVV10's least direct gap, at Γ, is forbidden or nearly so: its Kane energy 2|p|²/m is under 0.01 eV. The first transition at that point whose mean Kane energy is 1 eV or more lies 0.09 eV higher.", "Some polarisation reaches 1 per μm at 2.17 eV, and at 2.82 eV all of them do, a spread of 0.65 eV. By axis, it is first reached at 2.82 eV across c and 2.17 eV along c.", "Up to 9 eV, the mean ε₂, smoothed, has a peak of 10 at 4.6 eV.", "Light of 589 nm lies above the direct gap, so the index there is the real part of a complex one, which we haven't tested and which can change fast with the wavelength. The mean index rises by 0.2703 from 656 to 486 nm, for an Abbe number of 6.9, which doesn't count, since the crystal absorbs at or near those wavelengths.", "Sunlight (AM1.5G) offers 12.8 mA/cm² above the band gap of 2.08 eV, of which a film 500 nm thick on a mirror, with no reflection at its front, absorbs 9.9. With only the radiative loss of a perfect absorber with that gap, a film's efficiency would be 16.3%.", "Spin–orbit coupling, which is left out, narrows the least direct gap by 0.22 eV, and may move the onsets by as much. The absorption at 589 nm could then be much stronger."]}, "run_times": {"this_property": ["HSE06 single point with band energies (22 atoms, 3×3×3 k-mesh, bands at 2 k-points): 38 s on 32 vCPUs (AMD EPYC).", "r²SCAN+rVV10 single point with independent-particle optics, 2 runs (22 atoms, 36 k-points): 48 s (1 k-point for the optics, 43 empty bands) and 11 min (120 empty bands) on 4 vCPUs (AMD EPYC).", "Together these used 69 vCPU-minutes."]}}